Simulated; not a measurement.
{"formula": "SrS3O9", "space_group": "P2_1", "property": "dielectric response", "method": {"name": "r²SCAN perturbation theory, at 0 K", "program": "dft", "known_error": "In our tests against measurements, in r²SCAN, electronic permittivities of main-group and closed-shell compounds were typically 4% too high (65 crystals)."}, "notes": ["The indices and the reflectance, at normal incidence, hold well below the gap and above the vibrations, and the polarisability is by Clausius and Mossotti's relation. A single permittivity is a mean over directions, and the single index and the reflectance follow from the mean electronic permittivity. The principal indices are listed lowest first, and the birefringence is their spread.", "Tensors have x along a and y in the plane of a and b, and a Born tensor is that of the atom at its site's listed position, with a row for each direction of the field. An element's sites are numbered in the structure's order.", "The listed frequencies are harmonic, at Γ and transverse, with each degenerate set given once. Stability away from Γ wasn't calculated.", "The remaining notes are on the crystal's structure and ground state.", "The gap in r²SCAN is typically 20 to 30% too narrow, by our tests."], "caution": "Some of these results are doubtful; see the notes after them.", "values": {"static_permittivity": null, "electronic_permittivity": 2.49, "ionic_permittivity": null, "refractive_index": 1.58, "principal_refractive_indices": [1.542, 1.582, 1.61], "birefringence": 0.068, "reflectance_below_the_gap": 0.05, "electronic_polarisability_Å3_per_formula_unit": 15.2, "static_permittivity_tensor": null, "electronic_permittivity_tensor": [[2.56, 0, 0.04], [0, 2.38, 0], [0.04, 0, 2.54]], "born_charges_e": [{"site": "Sr", "mean": 2.81, "tensor": [[2.93, -0.07, 0.01], [0.29, 2.61, -0.08], [-0.08, 0.15, 2.89]]}, {"site": "S1", "mean": 3.61, "tensor": [[3.84, 0.11, 0.39], [0.29, 2.93, -0.36], [-0.16, 0.56, 4.06]]}, {"site": "S2", "mean": 3.37, "tensor": [[3.68, -0.24, -0.29], [0.44, 3.29, 0.05], [0.36, -0.13, 3.15]]}, {"site": "S3", "mean": 2.14, "tensor": [[2.62, 0.48, 0.22], [0.21, 1.57, -0.22], [0.12, -0.25, 2.22]]}, {"site": "O1", "mean": -1.33, "tensor": [[-1.03, 0.23, 0.08], [0.09, -1.85, -0.23], [0.13, -0.44, -1.09]]}, {"site": "O2", "mean": -1.57, "tensor": [[-2.84, 0.49, 0.1], [0.36, -1.0, -0.18], [-0.01, -0.04, -0.88]]}, {"site": "O3", "mean": -1.29, "tensor": [[-0.91, -0.04, 0.28], [-0.07, -0.91, 0.21], [0.01, 0.31, -2.05]]}, {"site": "O4", "mean": -1.48, "tensor": [[-1.32, -0.38, 0.37], [-0.33, -1.5, 0.5], [0.45, 0.31, -1.61]]}, {"site": "O5", "mean": -1.26, "tensor": [[-1.02, -0.21, 0.12], [-0.54, -1.92, 0.26], [0.08, 0.21, -0.86]]}, {"site": "O6", "mean": -1.5, "tensor": [[-0.87, 0.05, -0.53], [0.09, -0.94, 0.33], [-0.38, 0.15, -2.68]]}, {"site": "O7", "mean": -1.02, "tensor": [[-1.61, 0.17, 0.55], [-0.16, -0.57, 0.04], [0.51, -0.15, -0.89]]}, {"site": "O8", "mean": -1.07, "tensor": [[-1.71, 0.78, -0.61], [0.26, -0.67, 0.23], [-0.39, 0.4, -0.84]]}, {"site": "O9", "mean": -1.41, "tensor": [[-1.77, -0.38, -0.69], [-0.41, -1.04, -0.21], [-0.63, -0.16, -1.43]]}], "infrared_active_frequencies_cm-1": [21, 40, 47, 60, 64, 78, 83, 91, 92, 97, 98, 104, 109, 110, 116, 116, 124, 128, 130, 143, 145, 150, 151, 165, 166, 173, 185, 200, 211, 224, 225, 282, 283, 306, 307, 331, 332, 339, 340, 451, 454, 497, 503, 522, 528, 540, 541, 542, 550, 566, 569, 600, 600, 640, 642, 728, 734, 759, 761, 1044, 1046, 1106, 1107, 1152, 1156, 1221, 1227, 1250, 1265, 1272, 1273, 1282, 1293, 1298, 1312], "permittivity_that_each_adds": null, "other_optical_frequencies_cm-1": [], "highest_polar_longitudinal_frequency_cm-1": 1334}, "structure": {"cell": {"a": 7.148, "b": 7.63, "c": 8.639, "beta": 125.76}, "sites": [["Sr", "2a", 0.072, 0, 0.3409], ["S", "2a", 0.055, 1.0012, 0.7429], ["S", "2a", 0.3063, 0.3975, 0.2221], ["S", "2a", 0.4626, 0.8457, 0.178], ["O", "2a", 0.0729, 0.8232, 0.6951], ["O", "2a", 0.2013, 0.5246, 0.3095], ["O", "2a", 0.1754, 0.4395, 1.0213], ["O", "2a", 0.0475, 0.1339, 0.6187], ["O", "2a", 0.2781, 0.2213, 0.2657], ["O", "2a", 0.2167, 1.0451, 0.9436], ["O", "2a", 0.3544, 0.854, 0.2761], ["O", "2a", 0.335, 0.4553, 0.7405], ["O", "2a", 0.5417, 0.46, 0.332]], "relaxed_in": "r²SCAN", "starting_structure": "a calculated one from the Alexandria database"}, "ground_state": {"method": "r²SCAN", "program": "dft", "energy_above_hull_meV_per_atom": 21, "magnetic_order": "none"}, "notes_on_the_results": {"notes": ["The static permittivity is too unsure to count as a result. A polar vibration, at 21 cm⁻¹, is too near zero to tell whether the crystal would distort, since for such a vibration a real frequency under 29 cm⁻¹ can't be told from an imaginary one. As calculated, the static permittivity would be 6.38 along b, and from 6.65 to 10.8 in the plane of a and c, with a mean of 7.95. The polar vibrations' mean frequency, weighted by what each adds and taken over inverse squares, is only roughly 39 cm⁻¹.", "The lowest optical vibration's kinetic energy is 67% O and 25% S, and the highest one's 55% O and 45% S.", "The remaining notes are on the crystal's structure and ground state.", "The crystal's relaxation moved far from the starting structure."]}, "run_times": {"this_property": ["r²SCAN DFPT Γ-point phonons, permittivity and Born charges with their ground state (26 atoms, 30 k-points, further k-points of its own for the field's response): 2.3 min on 16 vCPUs (Intel Xeon)."]}}